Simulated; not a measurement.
{"formula": "K2CO3", "space_group": "P2_1/c", "property": "spin–orbit splittings at the band edges", "method": {"name": "r²SCAN with spin–orbit coupling", "program": "dft", "known_error": "In our tests on 11 semiconductors with no atom heavier than tellurium, r²SCAN's split-off energies were typically 5% under the measured ones (in Carrier and Wei, arXiv:cond-mat/0403409), while its gaps are usually too narrow, and its spin splittings have had only one test against measurement (Sakano et al., arXiv:1205.3005)."}, "notes": ["The bands, and so the gap, were made self-consistent with spin–orbit coupling, with no atom moved.", "The crystal has an inversion, which with time reversal keeps every level twofold, so no band's spins are split.", "Coordinates of k are in the reciprocal axes of the conventional cell.", "The remaining notes are on the crystal's structure and ground state.", "The gap in r²SCAN is typically 20 to 30% too narrow, by our tests."], "values": {"r²SCAN_gap_without_the_coupling_eV": 4.57, "r²SCAN_gap_with_the_coupling_eV": 4.57, "valence_top_at": "near k = (0.04, 0, −0.5)", "conduction_bottom_at": "Γ", "valence_spin_splitting_meV": 0, "valence_spin_splitting_coefficient_α_eV_Å": 0, "conduction_spin_splitting_meV": 0, "conduction_spin_splitting_coefficient_α_eV_Å": 0}, "structure": {"cell": {"a": 5.636, "b": 9.784, "c": 6.839, "beta": 99.38}, "sites": [["K", "4e", 0.2362, 0.2358, 0.4698], ["K", "4e", 0.2595, 0.5824, 0.2955], ["C", "4e", 0.2524, 0.5829, 0.7483], ["O", "4e", 0.0854, 0.6377, 0.8307], ["O", "4e", 0.235, 0.0431, 0.1905], ["O", "4e", 0.4375, 0.6536, 0.7201]], "relaxed_in": "r²SCAN", "starting_structure": "a measured one from the Crystallography Open Database"}, "ground_state": {"method": "r²SCAN", "program": "dft", "energy_above_hull_meV_per_atom": 0, "magnetic_order": "none"}, "notes_on_the_results": {"notes": ["Without the coupling, neither edge is a threefold level that lies clear of the other bands, so no split-off energy is given."]}, "run_times": {"this_property": ["r²SCAN+SOC single point with band energies (24 atoms, 24 k-points, with a search for the band edges over many further k-points): 18 s on 16 vCPUs (AMD EPYC)."]}}